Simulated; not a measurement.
{"formula": "Ba6RhP2Br3", "space_group": "C2/m", "property": "orbital make-up of the electronic states", "method": {"name": "r²SCAN+rVV10, with Löwdin's projections of the states", "program": "our DFT code", "known_error": "In our tests on 61 crystals, our DFT code and VASP agreed within 0.05 eV on a centre and 1 point on a share nine times in ten, but another choice of orbitals often changes a share by 10 to 60% of itself, and typically moves a centre by 0.1 eV, or by 0.3 for an early metal's d and 0.7 for a metal's p."}, "notes": ["Our DFT code projects the states on free atoms' orbitals, made orthogonal by Löwdin's method, and our own script averages over energy, so counts and shares are approximate.", "A shell's centre is the mean energy of the middle 80% of its filled states, over all its element's atoms, and its marks are the means around their 10% and 90% points. Its count includes its share of the bonds, so a formally empty shell has one too.", "Energies are from the valence-band top, and states are counted down to −12 eV, or −17 for Ba 5p, P 3p and Br 4p. A shell may have gaps between its marks, so its centre is a mean and needn't be a level. Weight in a distant band can pull a mark far out, and the centre too.", "The shares of the highest filled and the lowest empty state are means over any states that are degenerate with them. Those within 0.3 eV can differ, since a flatter band nearby can outweigh that state.", "The empty d shell of Ba is projected on for the shares, and not for the counts.", "The d shell of Ba is wide enough to take in part of the neighbours' states, so its weight in the filled states can be too high.", "These states are calculated without spin–orbit coupling, which would split Ba 5p and Br 4p.", "The remaining notes are on the crystal's structure and ground state.", "In our tests on compounds of Rh, Ir, Pd, Pt or Au with oxygen or a halogen, the gap in r²SCAN+rVV10 was typically 30 to 50% narrower than HSE06's, which may itself be too wide."], "caution": "Some of these results are doubtful; see the notes after them.", "values": {"filled_shells": {"Ba 5p": {"electrons_per_atom": 6.0, "centre_eV": -12.76, "lower_mark_eV": -13.1, "upper_mark_eV": -12.5}, "Rh 4d": {"electrons_per_atom": 9.1, "centre_eV": -0.54, "lower_mark_eV": -0.7, "upper_mark_eV": -0.3}, "P 3p": {"electrons_per_atom": 5.0, "centre_eV": -0.41, "lower_mark_eV": -1.1, "upper_mark_eV": -0.1}, "Br 4p": {"electrons_per_atom": 5.8, "centre_eV": -4.07, "lower_mark_eV": -4.4, "upper_mark_eV": -3.8}}, "shares_within_0.3_eV_of_the_valence_band_top_percent": {"P 3p": 49, "Ba 5d": 28, "Rh 4d": 5, "Br 4p": 1, "the rest": 16}, "shares_within_0.3_eV_of_the_conduction_band_bottom_percent": {"Ba 5d": 78, "Rh 4d": 4, "P 3p": 3, "Br 4p": 1, "the rest": 15}, "shares_of_the_highest_filled_state_percent": {"Ba 5d": 41, "P 3p": 9, "Br 4p": 3, "Rh 4d": 1, "the rest": 46}, "shares_of_the_lowest_empty_state_percent": {"Ba 5d": 84, "P 3p": 2, "the rest": 14}}, "structure": {"cell": {"a": 7.972, "b": 13.808, "c": 8.254, "beta": 108.79}, "sites": [["Ba", "4i", 0.254, 0, 0.7888], ["Ba", "8j", 0.2328, 0.1623, 0.2115], ["Rh", "2a", 0, 0, 0], ["P", "4g", 0, 0.3334, 0], ["Br", "2d", 0, 0.5, 0.5], ["Br", "4h", 0, 0.1684, 0.5]], "relaxed_in": "r²SCAN+rVV10", "starting_structure": "a calculated one from the Alexandria database"}, "ground_state": {"method": "r²SCAN+rVV10", "program": "our DFT code", "energy_above_hull_meV_per_atom": 0, "magnetic_order": "none"}, "notes_on_the_results": {"notes": ["The highest energy at which Ba 5p holds most of the states is −12.48 eV, and the next band begins 4.70 eV above that.", "The rest of the states lies in shells that aren't named, such as most elements' outer s, or in no orbital, as between the atoms. At the highest filled state it is so large that the named shells are a poor description. Most metals' empty p shells aren't projected on, so their neighbours' counts and shares take in part of that weight."]}, "run_times": {"this_property": ["Our DFT code, r²SCAN+rVV10 single point with density of states, 2 runs (12 atoms, 4×4×4 k-mesh, 567-point k-mesh for the density of states): 26 to 28 s each on 16 vCPUs (AMD EPYC).", "Of these, the runs added for the analysis of the shells (methods run: r²SCAN+rVV10) used 6.9 vCPU-minutes.", "Of these, the runs added for the analysis of the band edges (methods run: r²SCAN+rVV10) used 7.5 vCPU-minutes.", "A calculation may also rest on runs that weren't added for it."]}}